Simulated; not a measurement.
{"formula": "NaAuNpSe3", "space_group": "Cmcm", "property": "Bader charges", "method": {"name": "r²SCAN+rVV10, with Bader's analysis of the density", "program": "our DFT code", "known_error": "In our tests on over 100 crystals, our DFT code's and VASP's mean charges of an element differed by 0.01 e in the median, and by about 0.3 e at most, in perchlorates, where our DFT code's match a calculation with all the electrons."}, "notes": ["Sites are numbered by element in the order of the structure's list, and are given only where an element's atoms differ by 0.05 e or more.", "A Bader charge is not an oxidation state: in a salt it's usually smaller, and in an alloy it also counts how the atoms share the space.", "Our own script averages the atoms' charges, and gives any maximum of the density on a bond between two like atoms of a non-metal or metalloid to those atoms.", "The values leave out spin–orbit coupling.", "The remaining notes are on the crystal's structure and ground state.", "A partly filled 5f shell has several states in r²SCAN, and a calculation can end in one that is up to 0.1 eV per atom above the lowest, with another gap and another ranking of the magnetic orders.", "The ground state's moments on neptunium are the spins alone, without the orbital moments that spin–orbit coupling brings. The real moments on neptunium, and their order, may be quite different, or they may vanish.", "r²SCAN puts the filled 5f levels of neptunium too high and the empty ones too low, so the real gap may be much wider than r²SCAN's.", "r²SCAN+rVV10 can choose the wrong magnetic order, or give one to a crystal that really has none."], "caution": "The crystal's structure or ground state is in some doubt; see the notes after the results.", "structure": {"cell": {"a": 4.099, "b": 13.528, "c": 10.641}, "sites": [["Na", "4c", 0, 0.2404, 0.25], ["Au", "4c", 0, 0.5365, 0.25], ["Np", "4a", 0, 0, 0], ["Se", "4c", 0, 0.9126, 0.25], ["Se", "8f", 0, 0.3587, 0.5516]], "relaxed_in": "r²SCAN+rVV10", "starting_structure": "a calculated one from the Open Quantum Materials Database"}, "values": {"mean_charges_e": {"Na": 0.88, "Au": -0.23, "Np": 1.87, "Se": -0.84}, "charges_of_unlike_sites_e": {"Se1": -0.81, "Se2": -0.86}, "mean_basin_volumes_Å3": {"Na": 10.4, "Au": 23.4, "Np": 19.7, "Se": 31.3}}, "ground_state": {"method": "r²SCAN+rVV10", "program": "our DFT code", "energy_above_hull_meV_per_atom": null, "magnetic_order": "ferromagnetic", "kind_of_order_is_decided_in_this_method": false}, "notes_on_the_results": {"notes": ["The remaining notes are on the crystal's structure and ground state.", "The magnetic order is undecided, since the states that were compared may fill their orbitals differently.", "Two rougher runs on one structure, from the same starting spins, ended 30 meV per atom apart, probably in different states of the electrons, so the differences between the crystal's magnetic orders are in doubt."]}, "run_times": {"this_property": ["Our DFT code, r²SCAN+rVV10 single point with Bader charges (12 atoms, 144 k-points, spin-polarised): 6.3 min on 16 vCPUs (Intel Xeon)."]}}